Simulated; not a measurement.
{"step": "C2H2* → CHC* + H*", "covered_by": "O*, 12 in the cell, or 10.7 a nm²", "face": "Mo(110)", "about": "Part of a network of reactions for the thermal atomic layer deposition of Mo on itself. The slab was cut from the crystal at rev-vdW-DF2's lattice (a = 3.149 Å), and is 6.7 Å thick, with its lowest 50% of atoms held. In rev-vdW-DF2's tests of this slab with Cl, CO and an adatom, a finer k-mesh than the energies' moved an energy of adsorption by up to 0.03 eV (1.5%), a wider cell (where the site was the same) by 0.02 eV (0.8%), and more held layers by 0.02 eV (0.9%), where the percentages are of those energies' mean size. ", "method": "Plane-wave PAW DFT in our DFT code. rev-vdW-DF2 made the structures and vibrations, from starts that learned potentials proposed, and r²SCAN+rVV10, optB88-vdW and RPBE are single points on those structures. optB88-vdW is close kin to rev-vdW-DF2, so their agreement shows little. RPBE has no dispersion, so it binds large fragments too weakly, to the slab and to each other. A star marks what is adsorbed. Energies are electronic, with no zero-point energy unless they say so. PET-MAD ran with D3 dispersion. The slab is Mo64, with its lowest 32 atoms held, in a cell of 1.12 nm² by 22.5 Å, with a dipole correction. Its k-mesh is 2×2 shifted for structures and 3×3 for energies, which are extrapolated from a Gaussian smearing of 0.2 eV. Each energy had a search for lower electronic states. rev-vdW-DF2's also tested for a magnet, and the other methods have spin only where it found one. In a bond or a structure the slab's atoms are marked (s) and the layer's (l), and z is from the slab's highest atom under the layer alone. Atoms count as bonded within 1.22 times the sum of their covalent radii plus 0.1 Å, and hollows of different stacking aren't told apart. Wavenumbers are with the slab held still, so by the reduced mass the stretch of a bond to one of its atoms is too low, by up to about half where that atom is much the lighter. The layer is held still too, so the stretch of a heavy atom's bond to one of its light atoms can be several times too low. The layer's copies are spectators, and whatever the equation names is added to them. Every structure has that same count, which stay whole on the slab but are arranged anew, and its energy is taken against the layer alone, as its own search arranged it, which needn't be the lowest way. What is added can squeeze the spectators into the rest of a small cell, which can cost more than on a wide face at this coverage. Only a metal atom that is added, bare or in a complex, may bond to spectators, and not if one of its ligands is their like. Any other bond to one counts as another species, and so as another step. Whether such a layer would form, or last at a process's temperature, isn't tested here. Each reactant and product is at its lowest found, in a cell of its own with the whole layer.", "the_layer_alone_in_rev-vdW-DF2": {"copies_by_their_bonds": {"O to 3 Mo": 11, "O to 4 Mo": 1}}, "search": "The learned potential PET-MAD began 18 scans and 40 guesses with the bonds half made, tried tops in 112 further arrangements of the spectators, and refined the lowest. Another search began from a low pose of C2H2* that DFT had relaxed. DFT tried only the lowest few paths, and a lower one may exist. Moves between sites, of the spectators too, are taken to be faster than the step.", "known_errors": ["Against 15 barriers of small molecules on Ru, Rh, Ir and NiAl, derived from measurements (three are those of functionals that match molecular beams, one of them RPBE), the mean absolute error was 0.41 eV (46% of the mean size) in rev-vdW-DF2, 0.50 (55%) in r²SCAN+rVV10, 0.35 (39%) in optB88-vdW and 0.16 (18%) in RPBE. On average rev-vdW-DF2 put the 7 from the gas 0.56 eV (77%) too low, the 5 splittings on the surface 0.29 eV (31%) too low and the 3 recombinations 0.28 eV (22%) too high. In rev-vdW-DF2, 29 differences between them of over 0.2 eV (0.87 on average) were 58% off, and 86% had the right sign. So rev-vdW-DF2 missed our pass mark (0.2 eV and 25%, with differences under 50% off and 85% right in sign). RPBE met it. Trends between faces are barely tested. No measured case had a halogen, a precursor or a large ligand, or was on Mo or a silicide.", "That check is of clean faces. Among spectators only two values were checked, water's binding among O on Ru and CO's barrier to burning among O on Rh (with 0.44 of a layer, against the measured 0.5), and the mean absolute error was 0.18 eV (20% of the mean size) in rev-vdW-DF2, 0.33 (37%) in r²SCAN+rVV10, 0.18 (21%) in optB88-vdW and 0.27 (30%) in RPBE. These are too few for a pass.", "A lower arrangement may exist. A fragment that is no step's reactant has seldom had such a start.", "Of 161 random states and tops on covered faces, a search twice as long from another seed found one lower by over 0.1 eV for 29 (18%), by 1.12 eV at most, and only a higher one for 25. It found one for 1 of the 2 that had none.", "In 14 random cases with no spin in the narrower cells, VASP's r²SCAN+rVV10 gave the saddles' heights over their two ends within 0.008 eV of this program's on average (1.0% of their mean size), and 0.04 eV at worst."], "outcome": "The top is a saddle that was converged on DFT's forces, with a negative curvature along its mode. DFT relaxations from its two sides gave the structures before and after it. Those could stop at 0.05 eV/Å, so either may be a shelf and no true minimum.", "top_above_the_reactants_eV": {"covered": {"rev-vdW-DF2": 1.52, "r²SCAN+rVV10": 1.56, "optB88-vdW": 1.61, "RPBE": 1.62, "range": "0.10 eV, 6% of their mean size (0.09 eV without RPBE)"}, "clean": {"rev-vdW-DF2": 1.07, "r²SCAN+rVV10": 1.12, "optB88-vdW": 1.1, "RPBE": 1.12}}, "top_above_the_free_molecule_eV": {"covered": {"r²SCAN+rVV10": -2.17, "optB88-vdW": -1.66, "RPBE": -1.02, "signs": "agree"}, "clean": {"rev-vdW-DF2": -3.06, "r²SCAN+rVV10": -3.34, "optB88-vdW": -2.88, "RPBE": -2.3}}, "top_above_the_products_eV": {"covered": {"rev-vdW-DF2": 0.87, "r²SCAN+rVV10": 0.96, "optB88-vdW": 0.96, "RPBE": 0.96, "range": "0.09 eV, 10% of their mean size (0.09 eV without RPBE)"}, "clean": {"rev-vdW-DF2": 1.1, "r²SCAN+rVV10": 1.2, "optB88-vdW": 1.11, "RPBE": 1.1}}, "reaction_energy_eV": {"covered": {"rev-vdW-DF2": 0.65, "r²SCAN+rVV10": 0.6, "optB88-vdW": 0.65, "RPBE": 0.66, "range": "0.06 eV, 9% of their mean size (0.05 eV without RPBE)", "signs": "agree"}, "clean": {"rev-vdW-DF2": -0.03, "r²SCAN+rVV10": -0.08, "optB88-vdW": -0.01, "RPBE": 0.01}}, "rise_of_the_top_from_the_clean_face_eV": {"r²SCAN+rVV10": 1.17, "optB88-vdW": 1.22, "RPBE": 1.27, "signs": "agree"}, "rates": {"about": "By transition-state theory, at kT/h over the highest in free energy of the top and the two sides, with no tunnelling, diffusion or count of equivalent paths. Where two fragments meet, a constant is per site, and is to be multiplied by both coverages. The adsorbate's atoms vibrate harmonically on a rigid slab, with imaginary modes and those under 50 cm⁻¹ raised to that, which understates the entropy of what is loosely bound. They leave out the layer's own vibrations and the entropy of its arrangements.", "°C": [200, 300, 400], "forward": {"rev-vdW-DF2_zero_point_change_to_the_top_eV": -0.18, "rev-vdW-DF2_prefactor_over_the_top_at_300_°C_per_s": "1.1e+13", "log10_rate_constant_per_s": {"rev-vdW-DF2": [-1.4, 1.2, 3.0], "r²SCAN+rVV10": [-1.8, 0.9, 2.8], "optB88-vdW": [-2.2, 0.5, 2.4], "RPBE": [-2.4, 0.4, 2.3], "range": [1.0, 0.8, 0.7], "range_without_RPBE": [0.8, 0.7, 0.6]}}, "backward": {"rev-vdW-DF2_zero_point_change_to_the_top_eV": -0.05, "rev-vdW-DF2_prefactor_over_the_top_at_300_°C_per_s": "8.0e+12", "log10_rate_constant_per_s": {"rev-vdW-DF2": [4.1, 5.7, 6.8], "r²SCAN+rVV10": [3.2, 4.9, 6.1], "optB88-vdW": [3.2, 4.9, 6.1], "RPBE": [3.2, 4.9, 6.1], "range": [0.9, 0.8, 0.7], "range_without_RPBE": [0.9, 0.8, 0.7]}}, "from_the_gas": {"about": "Of an ideal gas that is trapped at every collision, and then either leaves or takes this step, on 15 sites a nm². It assumes a free way to where the path begins, which may be a ready hole in the layer, so the real chance may be orders of magnitude lower.", "collisions_per_site_and_s_at_10_Pa": [16000.0, 14000.0, 13000.0], "log10_chance_per_collision_if_the_way_in_is_free": {"rev-vdW-DF2": [0.0, 0.0, 0.0], "r²SCAN+rVV10": [0.0, 0.0, 0.0], "optB88-vdW": [0.0, 0.0, 0.0], "RPBE": [0.0, 0.0, 0.0], "range": [0.0, 0.0, 0.0], "range_without_RPBE": [0.0, 0.0, 0.0]}}}, "in_rev-vdW-DF2": {"apart": {"C2H2*": "C to 3 Mo (×2)", "CHC*": "C to 3 Mo; C to 2 Mo", "H*": "H to 2 Mo"}, "along_the_path": {"before": {"eV_against_the_top_on_the_structures_mesh": -1.33, "parting_C3–H4_Å": 1.1, "bonded": "C to 3 Mo (×2)"}, "top": {"eV_against_the_top_on_the_structures_mesh": 0.0, "parting_C3–H4_Å": 1.44, "bonded": "C to 3 Mo (×2); H to 2 Mo"}, "after": {"eV_against_the_top_on_the_structures_mesh": -0.53, "parting_C3–H4_Å": 2.35, "bonded": "C to 3 Mo (×2); H to 2 Mo"}}, "at_the_top": {"bonds_to_the_slab_Å": {"C1–Mo(s)": [2.19, 2.34, 2.35], "C3–Mo(s)": [2.02, 2.21, 2.25], "H4–Mo(s)": [1.98, 2.05]}, "own_bonds_Å": {"C1–H2": 1.1, "C1–C3": 1.38}, "bader_charge_e": -1.14, "bader_charges_e": {"C1": -0.46, "H2": 0.13, "C3": -0.73, "H4": -0.08}, "work_function_eV": {"the_layer_alone": 5.94, "with_it": 5.98}, "wavenumbers_cm-1": "984i 295 340 391 451 504 727 842 989 1214 1298 3001", "to_the_nearest_spectators_Å": ["C1–O(l) 2.82", "C1–O(l) 2.86", "H4–O(l) 2.92"]}}, "doubts": ["The barrier to getting through the layer from the gas has no estimate here, and may be what limits this step."], "run_times": ["a search for a fragment's layers with the learned potential PET-MAD (89 atoms): 1,288 s on 16 vCPUs (AMD EPYC).", "anneals by molecular dynamics, and relaxations with a learned potential, and not DFT (76 atoms): 125 s on one shared H100.", "relaxations with a learned potential, and not DFT (76 atoms): 2 s on one shared H100.", "rev-vdW-DF2 relaxation of a slab in our DFT code, 5 runs (76 atoms): 40 to 84 s each on 16 vCPUs (AMD EPYC).", "rev-vdW-DF2 single point on a slab in our DFT code, with a search for lower electronic states, 3 runs (76 to 80 atoms): 17 to 508 s each on 16 vCPUs (AMD EPYC).", "a search for a fragment's poses with the learned potential PET-MAD (68 atoms): 90 s on 16 vCPUs (AMD EPYC).", "a search for a step's saddles with the learned potential PET-MAD, 3 runs (68 to 80 atoms): 250 to 1,259 s each on 16 vCPUs (AMD EPYC, Intel Xeon).", "a search for a fragment's poses among spectators with the learned potential PET-MAD (80 atoms): 323 s on 16 vCPUs (Intel Xeon).", "rev-vdW-DF2 search for a saddle and its ends in our DFT code, with the learned potential PET-MAD choosing the steps, 2 runs (80 atoms): 667 to 1,287 s each on 16 vCPUs (AMD EPYC).", "r²SCAN+rVV10 single point on a slab in our DFT code, with a search for lower electronic states, 2 runs (76 to 80 atoms): 117 to 199 s each on 16 vCPUs (AMD EPYC).", "optB88-vdW single point on a slab in our DFT code, with a search for lower electronic states, 2 runs (76 to 80 atoms): 35 to 56 s each on 16 vCPUs (AMD EPYC).", "RPBE single point on a slab in our DFT code, with a search for lower electronic states, 2 runs (76 to 80 atoms): 31 to 57 s each on 16 vCPUs (AMD EPYC, Intel Xeon).", "rev-vdW-DF2 force constants of an adsorbate by finite differences in our DFT code (80 atoms): 615 s on 16 vCPUs (Intel Xeon)."]}